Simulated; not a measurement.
{"formula": "Ag2In2Te3S", "space_group": "C2", "property": "Seebeck coefficient against doping and temperature", "of": {"carriers": "holes"}, "method": {"name": "Boltzmann equation at a constant relaxation time, on r²SCAN's bands with spin–orbit coupling and without rVV10", "program": "The DFT code and BoltzTraP2 26.3.1", "known_error": "In our tests on 18 doped crystals with gaps under 1 eV in r²SCAN, it missed 76 measured coefficients by 24 μV/K in the median, and nine in ten by under 100."}, "notes": ["BoltzTraP2 interpolated the bands from 242 k-points that symmetry leaves distinct, and misses further points near the edges by about 1 meV.", "The undoped values hang on the gap, and the coefficient above all on the assumption that electrons and holes have the same relaxation time. At 300 and 600 K they hold only for a perfect crystal, since a real one's defects can outnumber so few carriers. At 300 K the coefficient can be tens of μV/K off, since the sums count no state over 18 kT from the Fermi level.", "Each mass is that of one parabolic band with as many holes and the same conductivity or Seebeck coefficient. Those are of the holes alone, and count the undoped crystal's own among them.", "The values without an axis are for grains of all orientations side by side. In so low a symmetry the axes are the conductivity's principal ones, which are found anew at each doping and temperature.", "While one sign of carrier conducts, the coefficient depends on how the relaxation time changes with energy, and not on its length. The second set of values has scattering in proportion to the density of states, which in doped crystals missed measurements by more, nearly always falling short, and sometimes had the wrong sign.", "Doping only moves the Fermi level in the static crystal's bands, which is crude at 10²¹ per cm³. Phonon drag and polarons are left out, and whether the crystal can be so doped or so heated isn't calculated.", "The remaining notes are on the crystal's structure and ground state.", "r²SCAN+rVV10 puts Cu's and Ag's filled d levels too high, so such a compound's gap is typically 0.6 to 1.1 eV too narrow, and can close.", "With spin–orbit coupling a gap in r²SCAN+rVV10 is usually too narrow, so it needn't be nearer the real one than the gap without."], "caution": "Some of these results are doubtful; see the notes after them.", "structure": {"cell": {"a": 13.753, "b": 6.366, "c": 6.272, "beta": 116.12}, "sites": [["Ag", "4c", 0.1113, 0, 0.8247], ["In", "4c", 0.1216, 0.4691, 0.3816], ["Te", "2a", 0, 0.735, 0], ["Te", "4c", 0.248, 0.2225, 0.2353], ["S", "2b", 0, 0.2532, 0.5]], "relaxed_in": "r²SCAN+rVV10", "starting_structure": "a calculated one, made by putting other elements into a structure from the Materials Project or the Crystallography Open Database and relaxing it with the learned potential PET-OMat"}, "values": {"net_doping_per_cm3": [1e+18, 1e+19, 1e+20, 1e+21], "seebeck_coefficient_microvolt_per_K": {"300 K": [415, 237, 117, 41], "600 K": [536, 372, 200, 81], "900 K": [-59, 412, 262, 113]}, "seebeck_coefficient_with_scattering_by_density_of_states_microvolt_per_K": {"300 K": [298, 123, 44, -2], "600 K": [85, 242, 99, 8], "900 K": [-324, -87, 142, 27]}, "seebeck_coefficient_by_axis_microvolt_per_K": {"best conducting": {"300 K": [393, 215, 104, 40], "600 K": [523, 352, 187, 78], "900 K": [-21, 403, 250, 108]}, "second": {"300 K": [453, 269, 124, 42], "600 K": [551, 388, 208, 83], "900 K": [-67, 419, 268, 115]}, "third": {"300 K": [446, 267, 134, 41], "600 K": [549, 396, 218, 83], "900 K": [-108, 418, 276, 118]}}, "conductivity_over_relaxation_time_1e18_per_ohm_m_s": {"300 K": [0.056, 0.51, 4.0, 28], "600 K": [0.041, 0.4, 3.6, 26], "900 K": [0.13, 0.34, 3.1, 23]}, "conductivity_over_relaxation_time_by_axis_1e18_per_ohm_m_s": {"best conducting": {"300 K": [0.1, 0.9, 5.8, 35], "600 K": [0.063, 0.6, 5.0, 33], "900 K": [0.16, 0.47, 4.2, 29]}, "second": {"300 K": [0.038, 0.37, 3.5, 26], "600 K": [0.035, 0.34, 3.2, 24], "900 K": [0.12, 0.3, 2.8, 22]}, "third": {"300 K": [0.028, 0.27, 2.6, 22], "600 K": [0.027, 0.26, 2.5, 20], "900 K": [0.11, 0.24, 2.2, 18]}}, "undoped_seebeck_coefficient_microvolt_per_K": {"300 K": -616, "600 K": -333, "900 K": -229}, "undoped_seebeck_coefficient_with_scattering_by_density_of_states_microvolt_per_K": {"300 K": -876, "600 K": -438, "900 K": -284}, "undoped_seebeck_coefficient_by_axis_microvolt_per_K": {"best conducting": {"300 K": -464, "600 K": -290, "900 K": -208}, "second": {"300 K": -702, "600 K": -347, "900 K": -233}, "third": {"300 K": -754, "600 K": -378, "900 K": -253}}, "undoped_conductivity_over_relaxation_time_1e18_per_ohm_m_s": {"300 K": 3.6e-05, "600 K": 0.018, "900 K": 0.18}, "undoped_conductivity_over_relaxation_time_by_axis_1e18_per_ohm_m_s": {"best conducting": {"300 K": 4.6e-05, "600 K": 0.022, "900 K": 0.22}, "second": {"300 K": 3.2e-05, "600 K": 0.016, "900 K": 0.17}, "third": {"300 K": 3e-05, "600 K": 0.015, "900 K": 0.16}}, "undoped_carriers_of_each_sign_per_cm3": {"300 K": 100000000000000.0, "600 K": 6e+16, "900 K": 7.4e+17}, "fermi_level_below_the_valence_band_top_eV": {"300 K": [-0.05, 0.01, 0.11, 0.32], "600 K": [-0.19, -0.07, 0.07, 0.29], "900 K": [-0.34, -0.18, 0.01, 0.26]}, "conductivity_mass_in_electron_masses": {"300 K": [0.5, 0.55, 0.71, 1.0], "600 K": [0.7, 0.71, 0.78, 1.1], "900 K": [0.86, 0.87, 0.92, 1.2]}, "seebeck_mass_in_electron_masses": {"300 K": [0.54, 0.61, 0.94, 1.4], "600 K": [0.88, 0.9, 1.0, 1.4], "900 K": [1.1, 1.1, 1.2, 1.4]}, "highest_power_factor_over_relaxation_time_1e10_W_per_m_K2_s": {"300 K": 5.7, "600 K": 18, "900 K": 31}, "doping_at_that_power_factor_per_cm3": {"300 K": 2e+20, "600 K": 4e+20, "900 K": 6e+20}, "seebeck_coefficient_at_that_power_factor_microvolt_per_K": {"300 K": 90, "600 K": 116, "900 K": 141}, "with_a_coefficient_of_at_least_100_microvolt_per_K": {"highest_power_factor_over_relaxation_time_1e10_W_per_m_K2_s": {"300 K": 5.7}, "doping_at_that_power_factor_per_cm3": {"300 K": 1e+20}, "seebeck_coefficient_at_that_power_factor_microvolt_per_K": {"300 K": 101}}, "gap_of_these_bands_eV": 0.52}, "ground_state": {"method": "r²SCAN+rVV10", "program": "dft", "energy_above_hull_meV_per_atom": 22, "magnetic_order": "none"}, "notes_on_the_results": {"notes": ["The undoped crystal's own electrons and holes change the coefficient by 10 μV/K or more up to 10¹⁸ per cm³ at 600 K and up to 10¹⁹ at 900 K, and the second set's often at heavier doping and lower temperature too. Those values, of which some even have their sign reversed, hang on the gap, and on giving electrons and holes the same relaxation time. r²SCAN usually makes a gap too narrow. HSE06 gives these bands a gap of 0.94 eV.", "The bands have a gap of 0.52 eV, against a gap of 0.63 eV without spin–orbit coupling.", "Within 0.3 eV of their top, the valence bands have maxima at Γ (one valley) and at Γ (one valley, with one spin, 0.10 eV lower). Where the coupling parts the spins, a valley that is named for a point may lie beside it.", "The highest power factor is sought among the dopings of 10¹⁷ to 10²¹ per cm³ that give the coefficient the carriers' own sign, and leave the Fermi level within 0.5 eV of the gap. At 300 K its coefficient is under 100 μV/K in size, so the carriers' own conduction of heat would leave a poor thermoelectric."]}, "run_times": {"this_property": ["r²SCAN single point, 2 runs (8 atoms): 9 s (36 k-points) and 50 s (147 k-points) on 4 vCPUs.", "r²SCAN single point with band energies, 2 runs (8 atoms, 96 k-points): 18 s (bands at 5 k-points) and 88 s (bands at 141 k-points) on 4 vCPUs (Intel Xeon).", "r²SCAN+SOC single point with band energies, 4 runs (8 atoms, 75 k-points): from 29 s (bands at 35 k-points) to 54 s (bands at 101 k-points) on 16 vCPUs (AMD EPYC), summing to 2.9 min.", "BoltzTraP2, band interpolation and Boltzmann transport (8 atoms, 10 bands, 242 irreducible k-points): 19 s on 4 vCPUs (AMD EPYC).", "BoltzTraP2, band interpolation and search for valleys (8 atoms, 10 bands, 242 irreducible k-points): 14 s on 4 vCPUs (AMD EPYC).", "Together these used 59 vCPU-minutes."]}}